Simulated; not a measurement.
{"formula": "ZrOsSi", "space_group": "Pnma", "property": "optical response and colour of a metal", "method": {"name": "r²SCAN", "program": "dft", "known_error": "In our tests on 21 metals, its reflectance near 633 nm missed the measured one by 4 percentage points in the median, but by 19 to 28 in copper, TiN and AuAl₂, and in an earlier test by 38 in VN."}, "notes": ["The spectrum is that of independent particles, without local fields or spin–orbit coupling. The free electrons' damping isn't calculated, but taken as 0.1 eV. The transitions between bands are smeared by 0.1 eV, and their lifetimes, which would smooth peaks and dips, are left out.", "A reflectance is a flat surface's at normal incidence, and the colour is that of its mirror reflection in daylight. They and ε are means over polarisations. The film is free-standing and has that mean ε, and the sunlight is AM1.5G. The sphere is far smaller than the wavelength, and a value for a range is a mean over photon energy."], "caution": "Some of these results are doubtful; see the notes after them.", "structure": {"cell": {"a": 6.44, "b": 4.071, "c": 7.41}, "sites": [["Zr", "4c", 0.0083, 0.25, 0.1857], ["Os", "4c", 0.1616, 0.25, 0.5588], ["Si", "4c", 0.2896, 0.25, 0.8794]], "relaxed_in": "r²SCAN", "starting_structure": "a calculated one from the Materials Project"}, "values": {"unscreened_plasma_energy_of_free_electrons_eV": null, "polarisation_of_plasmon_and_onset": "none, as they are those of the mean ε", "lowest_plasmon_eV": null, "interband_onset_eV": null, "reflectance_percent": {"450 nm": 47, "550 nm": 48, "633 nm": 49, "650 nm": 49}, "permittivity_at_633_nm": {"ε1": 13, "ε2": 20}, "interband_ε2": {"0.5 eV": 39, "0.75 eV": 35, "1 eV": 29, "1.25 eV": 22, "1.5 eV": 19, "2 eV": 20, "3 eV": 17, "5 eV": 13}, "colour_CIELAB": {"L*": 75, "a*": 1, "b*": 1, "C*": 1}, "sunlight_absorbed_by_an_opaque_piece_percent": 50, "daylight_through_a_10_nm_film_percent": 22, "width_of_hyperbolic_range_eV": 0.0, "absorption_of_a_small_sphere_in_water_um2_per_um3": {"400 to 700 nm": 9.8, "700 to 1350 nm": 4.0}, "mean_interband_ε2_from_800_to_2500_nm": 28}, "ground_state": {"method": "r²SCAN", "program": "dft", "energy_above_hull_meV_per_atom": 5, "magnetic_order": "none"}, "notes_on_the_results": {"notes": ["In this method it is a semimetal, whose few free carriers depend on how the Fermi level is smeared. Their plasma energy comes out about 1.0 eV (0.9 along a, 1.0 along b and 1.2 along c), which is too rough to count as a value, and the plasmon gets none either.", "Up to 8 eV, the mean ε₂ of the transitions between bands has a local peak of 37 at 0.6 eV. It is already over 1 at 0.3 eV, the lowest energy that is looked at, so no onset is given.", "At 633 nm, depending on the polarisation, it reflects 49% along a, 47% along b and 51% along c, a contrast of 4 points.", "The absorption of a small sphere of it in water has no strong, clear peak between 0.5 and 5 eV, but rises to 35 μm² per μm³ by 5 eV. The sphere's plasmon needs ε₁ near −3.5 and a small ε₂.", "From 5.07 eV to 6.28 eV, ε₁ is negative for one polarisation and positive for another, and that is the widest of several such stretches. But to count as hyperbolic it has to be larger in size than ε₂ in both, and no such range is 0.05 eV wide. Within that stretch it comes nearest at 5.54 eV, where ε is −1.4 + 11i along a, 1.6 + 13i along b and −0.35 + 9.8i along c.", "The remaining notes are on the crystal's structure and ground state.", "The crystal lies 5 meV per atom above another structure of this formula, one built by analogy with a form of HfOsSi, in space group Ima2."]}, "run_times": {"this_property": ["r²SCAN single point with independent-particle optics (12 atoms, 320 k-points, 99 empty bands): 35 min on 4 vCPUs (AMD EPYC)."]}}